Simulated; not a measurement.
{"formula": "ZnSbAsO6", "space_group": "P-31c", "property": "surface energy and band edges", "of": {"face": "(0 0 0 1)", "termination": "half a plane of Zn, with 3 O at 1.21 Å beneath it as cut"}, "method": {"name": "r²SCAN on a slab, with HSE06 for the band edges that are marked so", "program": "dft", "known_error": "In our tests on ten faces, ionisation energies were on average 0.4 eV off in HSE06 and 0.8 in r²SCAN, and up to 1.1 and 1.7 too low (MgO), and seven faces' affinities 0.3 and 0.4 eV off on average, and up to 0.9 and 1.2; the surface energy is untested."}, "notes": ["The band edges are the crystal's own, and leave out the face's states in the gap.", "The cut leaves half of one plane on each side, and a face that ends in a whole plane can have very different values.", "The cut breaks 13.9 Zn–O (2.16 Å) bonds per nm², for the two new faces together.", "The slab is bare and stoichiometric. A learned potential (PET-OMat) chose its cut and starting positions, from which r²SCAN relaxed it, with its middle held. A reconstruction may have been missed.", "The values leave out spin–orbit coupling.", "The remaining notes are on the crystal's structure and ground state.", "The gap in r²SCAN is typically 20 to 30% too narrow, by our tests."], "values": {"surface_energy_J_per_m2": 0.58, "ionisation_energy_eV": 7.97, "electron_affinity_eV": 5.39, "ionisation_energy_hse06_eV": 8.89, "electron_affinity_hse06_eV": 5.06, "gap_at_face_eV": 2.46, "filled_surface_states_above_valence_top_eV": 0.12, "tensile_surface_stress_averaged_over_directions_N_per_m": -2.7, "outer_atoms_move_out_from_slab_middle_A": {"Zn": -0.91}}, "structure": {"cell": {"a": 4.994, "c": 8.97}, "sites": [["Zn", "2b", 0, 0, 0], ["Sb", "2c", "1/3", "2/3", 0.25], ["As", "2d", "2/3", "1/3", 0.25], ["O", "12i", 0.0215, 0.3685, 0.6347]], "relaxed_in": "r²SCAN", "starting_structure": "a calculated one from the Alexandria database", "slab": {"atoms": 108, "thickness_A": 26.9, "surface_cell": {"a": 4.99, "b": 8.65, "gamma": 90.0}}}, "ground_state": {"method": "r²SCAN", "program": "dft", "energy_above_hull_meV_per_atom": 53, "magnetic_order": "none"}, "run_times": {"this_property": ["The learned potential PET-OMat, first guess at the structure, which DFT may not use (18 atoms): 8 s on 4 vCPUs (Intel Xeon).", "The learned potential PET-OMat, screening and relaxations of candidate slabs, 3 runs (at most 128 atoms): from 1.9 min (1 face) to 13 min (14 faces) on 16 vCPUs (Intel Xeon), summing to 17 min.", "r²SCAN relaxation in a fixed cell, 6 runs (8 k-points, cell with vacuum): from 40 s (72 atoms, 6 steps) to 5.9 min (144 atoms, 7 steps) on 16 vCPUs, summing to 11 min.", "r²SCAN single point, 11 runs: from 9 s (72 atoms, 6 k-points, cell with vacuum) to 2.2 min (144 atoms, 10 k-points, cell with vacuum) on 16 vCPUs, summing to 8.9 min.", "r²SCAN single point, 2 runs (18 atoms): 21 s (100 k-points) and 24 s (80 k-points) on 4 vCPUs (Intel Xeon).", "r²SCAN single point with band energies, 3 runs (cell with vacuum): from 82 s (108 atoms, 10 k-points, bands at 22 k-points) to 9.1 min (144 atoms, 10 k-points, bands at 22 k-points) on 16 vCPUs, summing to 12 min.", "r²SCAN single point with band energies, 2 runs (18 atoms, bands at 1 k-point): 10 s (48 k-points) and 11 s (75 k-points) on 4 vCPUs (Intel Xeon).", "HSE06 single point with band energies (18 atoms, 75 k-points, bands at 2 k-points): 38 s on 16 vCPUs (Intel Xeon).", "HSE06 single point, 3 runs (cell with vacuum): from 2.0 min (72 atoms, 3 k-points) to 3.8 min (72 atoms, 6 k-points) on 16 vCPUs (Intel Xeon), summing to 8.4 min.", "Together these used 16 vCPU-hours.", "These runs were for 3 cuts of its faces together."]}}